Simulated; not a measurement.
{"formula": "ScMo2Al", "space_group": "P4mm", "property": "electric field gradients and quadrupole couplings", "method": {"name": "r²SCAN", "program": "dft", "known_error": "In our tests on 74 crystals, 83 quadrupole couplings of various elements lay typically 10% from the measured ones, and within 25% four times in five, though small ones can be far off."}, "notes": ["The gradients are for atoms at rest. Vzz is the tensor's principal value of largest size. A coupling is the size of eQVzz/h, for the isotope's tabulated quadrupole moment Q (Stone, IAEA, INDC(NDS)-0833, 2021). A site's number counts its element's sites in the structure's order."], "caution": "Some of these results are doubtful; see the notes after them.", "structure": {"cell": {"a": 3.233, "c": 6.499}, "sites": [["Sc", "1a", 0, 0, 0], ["Mo", "1a", 0, 0, 0.4788], ["Mo", "1b", 0.5, 0.5, 0.2654], ["Al", "1b", 0.5, 0.5, 0.7106]], "relaxed_in": "r²SCAN", "starting_structure": "a calculated one from the Alexandria database"}, "values": {"sites": {"Sc": {"Vzz_1e21_V_per_m2": -0.87, "asymmetry": 0.0, "isotope": "45Sc", "quadrupole_coupling_size_MHz": 4.63, "highest_NQR_line_MHz": 0.991}, "Mo1": {"Vzz_1e21_V_per_m2": -2.01, "asymmetry": 0.0, "isotope": "95Mo", "quadrupole_coupling_size_MHz": 1.07, "highest_NQR_line_MHz": 0.321}, "Mo2": {"Vzz_1e21_V_per_m2": 7.63, "asymmetry": 0.0, "isotope": "95Mo", "quadrupole_coupling_size_MHz": 4.06, "highest_NQR_line_MHz": 1.22}, "Al": {"Vzz_1e21_V_per_m2": -0.71, "asymmetry": 0.0, "Vzz_axis": "along c (towards a neighbouring Mo)", "isotope": "27Al", "quadrupole_coupling_size_MHz": 2.52, "highest_NQR_line_MHz": 0.755}}}, "ground_state": {"method": "r²SCAN", "program": "dft", "energy_above_hull_meV_per_atom": 56, "magnetic_order": "none"}, "notes_on_the_results": {"notes": ["By Löwdin's projections, Al's p orbital along the axis of Vzz holds 0.89 electrons, and the two across it 0.80 each on average. These counts move charge from anions to cations, so they compare only between sites with like neighbours, and to about 0.03 electron. In our tests an imbalance of under 0.2 electron followed the gradient poorly.", "At Sc, Mo1 and Mo2, a coarser mesh of k-points may change the gradient by up to a quarter, or by 0.04 × 10²¹ V/m² where it is small."]}, "run_times": {"this_property": ["r²SCAN single point with electric field gradients (4 atoms, 14,872 k-points): 13 s on 16 vCPUs (AMD EPYC).", "r²SCAN single point with electric field gradients (4 atoms, 5,776 k-points): 18 s on 4 vCPUs (AMD EPYC).", "r²SCAN single point (4 atoms, 3,150 k-points): 20 s on 4 vCPUs (AMD EPYC).", "Together these used 6.0 vCPU-minutes."]}}